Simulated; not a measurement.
{"formula": "HfTiSnC", "space_group": "P-3m1", "property": "Bader charges", "method": {"name": "r²SCAN, with Bader's analysis of the density", "program": "our DFT code", "known_error": "In our tests on over 100 crystals, our DFT code's and VASP's mean charges of an element differed by 0.01 e in the median, and by about 0.3 e at most, in perchlorates, where our DFT code's match a calculation with all the electrons."}, "notes": ["Sites are numbered by element in the order of the structure's list, and are given only where an element's atoms differ by 0.05 e or more.", "A Bader charge is not an oxidation state: in a salt it's usually smaller, and in an alloy it also counts how the atoms share the space.", "Our own script averages the atoms' charges, and gives any maximum of the density on a bond between two like atoms of a non-metal or metalloid to those atoms.", "Electrons between the atoms, as in an electride, count as an atom's unless the density has a maximum there.", "The values leave out spin–orbit coupling."], "values": {"mean_charges_e": {"Hf": 1.6, "Ti": 1.5, "Sn": -0.92, "C": -2.19}, "charges_of_unlike_sites_e": {"C1": -2.25, "C2": -2.13}, "mean_basin_volumes_Å3": {"Hf": 13.6, "Ti": 10.1, "Sn": 26.7, "C": 14.1}}, "structure": {"cell": {"a": 3.249, "c": 14.115}, "sites": [["Hf", "2d", "1/3", "2/3", 0.0888], ["Ti", "2d", "1/3", "2/3", 0.423], ["Sn", "2d", "1/3", "2/3", 0.7392], ["C", "1a", 0, 0, 0], ["C", "1b", 0, 0, 0.5]], "relaxed_in": "r²SCAN", "starting_structure": "a calculated one from the Open Quantum Materials Database"}, "ground_state": {"method": "r²SCAN", "program": "our DFT code", "energy_above_hull_meV_per_atom": 20, "magnetic_order": "none"}, "run_times": {"this_property": ["Our DFT code, r²SCAN single point with Bader charges (8 atoms, 900 k-points): 51 s on 4 vCPUs (Intel Xeon)."]}}